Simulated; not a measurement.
{"formula": "LiBiOS", "space_group": "Pca2_1", "property": "refractive index and optical absorption", "method": {"name": "r²SCAN with spin–orbit coupling, by independent particles, with the shift that would give HSE06's gap without the coupling, and without excitons, local fields or phonons", "program": "dft", "known_error": "In our tests it missed 15 measured gaps of compounds of Tl, Pb or Bi by 0.4 eV on average, mostly too low, and eight refractive indices were 4% too high."}, "notes": ["Each transition is smeared by 0.1 eV, which limits how well an onset is placed.", "Local fields would lower the index and the absorption most for light polarised perpendicular to its layers. In our tests on four layered semiconductors, that index less the one within the layers was 0.2 to 0.6 too high, so a large birefringence may be half the real one, and a small one many times too small or of the wrong sign.", "The remaining notes are on the crystal's structure and ground state.", "The ground state's two gaps alone don't show whether spin–orbit coupling has inverted the bands.", "Without spin–orbit coupling, the gap in r²SCAN+rVV10 of a compound of Pb, Bi or Po can be far wider than the real one, as it is in PbTe and Bi₂Te₃.", "With spin–orbit coupling a gap in r²SCAN+rVV10 is usually too narrow, unless the bands are inverted, so it needn't be nearer the real one than the gap without."], "structure": {"cell": {"a": 5.662, "b": 9.32, "c": 5.615}, "sites": [["Li", "4a", 0.1592, 0.0306, 0], ["Bi", "4a", 0.0105, 0.3025, 0.3362], ["O", "4a", 0.0535, 0.0855, 0.3229], ["S", "4a", 0.0084, 0.6754, 0.3448]], "relaxed_in": "r²SCAN+rVV10", "starting_structure": "a calculated one from the Open Quantum Materials Database"}, "values": {"refractive_index_at_long_wavelengths": 3.69, "electronic_permittivity": 14.5, "refractive_index_at_589_nm": 4.16, "refractive_index_at_589_nm_by_polarisation": {"along a": 5.01, "along b": 2.52, "along c": 4.96}, "birefringence_at_long_wavelengths": 2.017, "birefringence_at_589_nm": 2.497, "abbe_number": null, "onset_of_direct_absorption_at_1_per_μm_eV": 0.83, "onset_above_band_gap_eV": 0.04, "onset_of_direct_absorption_at_10_per_μm_eV": 0.97, "direct_absorption_at_589_nm_per_μm": 26, "efficiency_of_an_ideal_solar_cell_0.5_μm_thick_by_direct_absorption_percent": 24.9}, "ground_state": {"method": "r²SCAN+rVV10", "program": "dft", "energy_above_hull_meV_per_atom": 55, "magnetic_order": "none"}, "notes_on_the_results": {"notes": ["Every transition is moved up by 0.21 eV, which without the coupling would make the least direct gap 1.41 eV, as in HSE06. The coupling narrows r²SCAN's least direct gap by 0.58 eV, to 0.62 eV, which the shift makes 0.83 eV. It narrows r²SCAN's band gap by 0.59 eV, and the same change turns the 1.39 eV in HSE06 into 0.80 eV.", "Some polarisation reaches 1 per μm at 0.83 eV, and at 2.06 eV all of them do, a spread of 1.23 eV. By axis, it is first reached at 0.83 eV along a, 2.06 eV along b and 0.83 eV along c.", "Up to 8 eV, the mean ε₂, smoothed by 0.1 eV, has peaks of 7.8 at 1.0 eV, 24 at 2.4 eV and 6.3 at 5.5 eV.", "Light of 589 nm lies above the direct gap, so the index there is the real part of a complex one, which we haven't tested and which can change fast with the wavelength. The mean index doesn't rise from 656 nm to 486, where it is 4.21 and 3.46, so it has no Abbe number.", "The mean indices, the absorption, its onsets and the efficiency are from n and k averaged over the three principal polarisations, whose permittivities are the eigenvalues of the complex tensor. The electronic permittivity is the mean of those eigenvalues in the static limit, and so needn't be the mean index squared. At 589 nm the three polarisations have indices of 2.52, 4.96 and 5.01, and coefficients 4πk/λ of 1.1, 37 and 40 per μm. Where the polarisations differ much, a real film or powder can be far from their mean, depending on its grains' size and orientation.", "Sunlight (AM1.5G) offers 54.6 mA/cm² above the band gap of 0.80 eV, of which a film 500 nm thick on a mirror, with no reflection at its front, absorbs 52.6. With only the radiative loss of a perfect absorber with that gap, a film's efficiency would be 24.9%.", "Without the coupling, by the same functional and shift, absorption would reach 1 per μm at 1.41 eV, which is 0.02 eV above its band gap of 1.39 eV; the spread between polarisations would be 1.26 eV; at 589 nm the absorption would be 25 per μm and the index 4.24; a film's efficiency would be 32.5%."]}, "run_times": {"this_property": ["r²SCAN single point, 2 runs (16 atoms): 19 s (36 k-points) and 44 s (150 k-points) on 4 vCPUs (Intel Xeon).", "r²SCAN single point with band energies (16 atoms, 36 k-points, bands at 49 k-points): 23 s on 16 vCPUs (Intel Xeon).", "r²SCAN single point with band energies, 5 runs (16 atoms, 36 k-points): from 22 s (bands at 6 k-points) to 37 s (bands at 25 k-points) on 4 vCPUs (Intel Xeon), summing to 2.5 min.", "HSE06 single point with band energies (16 atoms, 75 k-points, bands at 4 k-points): 52 s on 16 vCPUs (Intel Xeon).", "r²SCAN+SOC single point with band energies (16 atoms, 36 k-points, with a search for the band edges over many further k-points): 28 s on 16 vCPUs (Intel Xeon).", "r²SCAN+SOC single point with independent-particle optics (16 atoms, 72 k-points, 1,944-point k-mesh for the optics, 238 bands): 10 min on 16 vCPUs (Intel Xeon).", "r²SCAN single point with independent-particle optics (16 atoms, 72 k-points, 1,944-point k-mesh for the optics, 119 bands): 2.1 min on 16 vCPUs (Intel Xeon).", "r²SCAN single point with independent-particle optics (16 atoms, 75 k-points, 119 bands, k·p interpolation between the k-points): 2.1 min on 4 vCPUs (Intel Xeon).", "Together these used 4.1 vCPU-hours."]}}